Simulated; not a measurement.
{"formula": "NaLi2VF6", "space_group": "R3", "property": "effective masses", "method": {"name": "r²SCAN+U without spin–orbit coupling or phonons, as the bare bands' conductivity masses, averaged over each edge's carriers at 300 K", "program": "The DFT code and BoltzTraP2 26.3.1"}, "notes": ["A carrier's mass is the harmonic mean over directions.", "The distance to the next band is the least at one k-point, among the states within 0.1 eV of the edge.", "A density-of-states mass is that of one band with both spins which would hold as many carriers.", "The moments are held in their order, which a real crystal may have lost at 300 K. Another order, even of nearly the same energy, can halve or double a heavy mass.", "Values are capped at 50 mₑ. A heavier mass is only rough, and the interpolation's noise can make it far too light.", "These masses can depend strongly on the U, and with the same U two codes differed by a quarter in one of our tests. Real carriers in such a crystal may hop as small polarons, which are left out.", "Coordinates of k are in the reciprocal axes of the conventional cell.", "The remaining notes are on the crystal's structure and ground state.", "In our tests on five chlorides and bromides, the gap in r²SCAN with a U was up to 1.5 eV too narrow. We have tested no fluoride, whose gap may be several eV too narrow.", "r²SCAN+U can choose the wrong magnetic order, or give one to a crystal that really has none."], "caution": "Some of these results are doubtful; see the notes after them.", "values": {"electron_mass_mₑ": "over 50", "electron_masses_by_direction_mₑ": {"in the ab plane": "over 50", "along c": "over 50"}, "electron_density_of_states_mass_mₑ": 29, "effective_density_of_conduction_states_at_300_K_per_cm3": 3.8e+21, "conduction_bottom_at": "Γ", "distance_to_the_next_conduction_band_of_its_spin_eV": 2.19, "distance_to_the_conduction_bottom_of_the_other_spin_eV": 1.25, "hole_mass_mₑ": "over 50", "hole_masses_by_direction_mₑ": {"in the ab plane": "over 50", "along c": "over 50"}, "hole_density_of_states_mass_mₑ": 37, "effective_density_of_valence_states_at_300_K_per_cm3": 5.7e+21, "valence_top_at": "zone-boundary point k = (0.5, 0, 0.5)", "distance_to_the_next_valence_band_of_its_spin_eV": 0.0, "distance_to_the_valence_top_of_the_other_spin_eV": "over 3"}, "structure": {"cell": {"a": 5.168, "c": 14.201}, "sites": [["Na", "3a", 0, 0, 0], ["Li", "3a", 0, 0, 0.2083], ["Li", "3a", 0, 0, 0.7177], ["V", "3a", 0, 0, 0.5094], ["F", "9b", 0.0084, 0.3399, 0.107], ["F", "9b", 0.0579, 0.6975, 0.2627]], "relaxed_in": "r²SCAN+U (U = 1 eV on V)", "starting_structure": "a calculated one from the Alexandria database"}, "ground_state": {"method": "r²SCAN+U", "program": "dft", "energy_above_hull_meV_per_atom": 24, "magnetic_order": "ferromagnetic", "kind_of_order_is_decided_in_this_method": false}, "notes_on_the_results": {"notes": ["Electrons, whose edge lies at Γ: 440 mₑ in the ab plane and 97 along c, with a harmonic mean of 200. Their density-of-states mass, that of one band with both spins which would hold as many carriers as all their valleys do, is 28.6 mₑ. At the edge's own wavevector, the next band of its spin lies 2.38 eV higher. Among the states within 0.1 eV of the edge, that vertical distance falls to about 2.19 eV. The other spin's edge lies about 1.25 eV higher.", "Holes, whose edge lies at the zone-boundary point k = (0.5, 0, 0.5): 68 mₑ in the ab plane and 180 along c, with a harmonic mean of 86. Their density-of-states mass, that of one band with both spins which would hold as many carriers as all their valleys do, is 37.1 mₑ. At the edge's own wavevector, the next band of its spin lies 0.09 eV lower. Among the states within 0.1 eV of the edge, that vertical distance falls to zero. The other spin's edge lies about 3.49 eV lower.", "The gap of these bands, 1.92 eV, is well under HSE06's, 3.75, but HSE06 can overstate the gaps of such compounds, so either may be the nearer.", "The remaining notes are on the crystal's structure and ground state.", "The magnetic order is undecided, since the lowest states are too close to rank with confidence."], "on_the_method": {"known_error": "We have no test on magnets or on bands as narrow as its electrons' and holes', whose masses depend strongly on the functional and the U, and whose real carriers often hop as small polarons."}}, "run_times": {"this_property": ["r²SCAN+U single point with band energies, 5 runs (10 atoms, 8×8×8 k-mesh, spin-polarised): from 10 s (bands at 1 k-point) to 25 s (bands at 78 k-points) on 16 vCPUs, summing to 81 s.", "BoltzTraP2, band interpolation and Boltzmann transport (10 atoms, 3 bands, 78 irreducible k-points): 4 s on 4 vCPUs (AMD EPYC).", "Together these used 22 vCPU-minutes."]}}